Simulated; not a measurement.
{"film": "NiSi2", "face": "NiSi₂(111)", "precursor": "Ni(EtCp)2", "co_reactants": ["SiHCl3", "H2"], "abbreviations": {"EtCpH": "1-ethylcyclopentadiene, C7H10", "EtCp": "ethylcyclopentadienyl, C7H9"}, "about": "A calculated cycle of thermal atomic layer deposition (ALD), in growth on one face of the film itself, so it says nothing of nucleation on another material. Its values are calculated, and use a measurement only where they say so. The precursor and the process may never have been tried, and volatility wasn't calculated. * marks an adsorbed species, (g) a gas and (s) a solid. Formulas show which atoms are joined, and no multiple bonds.", "caveat": "In rev-vdW-DF2's tests of this slab with Cl, CO and an adatom, a finer k-mesh than the energies' moved an energy of adsorption by up to 0.02 eV (2.5%), a wider cell (where the site was the same) by 0.009 eV (1.1%), and more held layers by 0.01 eV (1.2%), where the percentages are of those energies' mean size.", "series": ["Thermal ALD on NiSi₂(111) with SiHCl3 and then H2, in which the metal's precursor changes", "Thermal ALD on NiSi₂(111) from Ni(EtCp)2, in which the co-reactant changes", "Thermal ALD from Ni(EtCp)2 and SiHCl3 and then H2, in which the film or its face changes"], "conditions": "Ni(EtCp)2 at 10 Pa for 2 s, then SiHCl3 at 100 Pa for 10 s, then H2 at 100 Pa for 10 s, each followed by 5 s in vacuum.", "method": {"slab": "The slab was cut from the crystal at rev-vdW-DF2's lattice (a = 5.437 Å), and is 10.9 Å thick, with its lowest 50% of atoms held and Si outermost. In rev-vdW-DF2 it had the lowest surface energy of 18 endings of 9 low-index faces that aren't polar, each in its smallest cell, at chemical potentials midway between those of the film's equilibria with its two neighbouring solids.", "dft": "Plane-wave PAW DFT in our DFT code. Each adsorbed fragment and each step was calculated alone on a slab about 11 to 14 Å wide. Learned potentials proposed poses and paths, and rev-vdW-DF2 gave the structures and the adsorbates' harmonic vibrations. r²SCAN+rVV10, optB88-vdW and RPBE are single points on those. optB88-vdW is close kin to rev-vdW-DF2, so their agreement shows little. RPBE has no dispersion, and can leave a molecule unbound on those structures, which acts as a false barrier to its landing, so its kinetics means little for bulky precursors.", "network": "The steps were listed by rule: the loss of each ligand, the scissions of small fragments, chosen transfers of H and of ligands, and the ways to volatile products. A step outside that list may be faster. A metal complex or silane that any of our cycles doses is taken only in the pose in which it lands, even where a step makes it on the face. Some have a form that is lower by 0.2 to about 2 eV, so such a step can be far too slow. A larger ligand breaks down only by the one or two routes that a rough search with the learned potential PET-MAD found easiest, and takes H in one order. That choice matters: for one Ru precursor, adding other cycles' carbon fragments cut the growth 7 to 600 times, and the precursor's own deposition thousands of times.", "rates": "Harmonic transition-state theory, on the adsorbates' own modes less a saddle's lowest, with those under 50 cm⁻¹ raised to that, and ideal gases with their full entropy. There's no tunnelling, and equivalent paths count once. Diffusion and a molecule's landing in its adsorbed state are assumed to have no barrier. An atom joins or leaves a solid, with no barrier, as a bare adatom. On a flat face a lone one usually lies well above the solid, so the last ligand may leave more easily at a real step or island. A metal atom can also do so with one of the face's O, as at a kink, and in a further run with one halogen. Either can give etching, which may or may not be real. Where DFT's layers of a compound film's own elements, or of Al or Zn, gather into islands, atoms also pass straight between those and the solids, which can speed etching as well as growth, though a step's values are a lone adatom's. Other atoms first have to leave theirs.", "simulation": "Our own mean-field rate equations, with 15 sites a nm² and nothing fitted to measurements, ran from the clean face for up to 100 cycles. Residues can go on building up for thousands, so even a growth that isn't marked as still changing may later fall, or stop. By-products never return, one with a metal, Si or B but no C or H leaves no faster than its vapour pressure in that functional allows (where it isn't also a reactant, and the calculated solids and 100 Pa of O2 can make it up; RPBE's is often many powers of ten above the others', and can give false etching), and the face keeps its structure. In a cycle, residues stay on top and block the face, and a solid that their chemical potentials favour is only noted. The precursor was also run by itself, on the steps that all its cycles on this face share, and once more with its metal's carbides, nitrides, oxides and phosphides free to grow and one atomic layer of the film within reach. Any carbon of its own can also become graphite, with no barrier, in a third such run, and in no other. In those three its own O, and its N except on a nitride, are crowded as its other fragments are. No other solid has a surface of its own, so the model can miss the growth of an oxide that ends a real window. The cycles ended sooner only where they repeated exactly, or were very slow to integrate. Any others are marked as still changing if their deposit varied by over 5% plus 0.005 atoms a nm² in the last 30, unless they swing. A swing's mean can depend on the time steps. The metal and each calculated compound of the film's two elements can grow, with no barrier to nucleation or to mixing, though a bare metal atom reaches a compound only through its pure solid, and one atomic layer of the earlier film can react in each cycle, or in the whole of a reactant's run by itself. Many windows rest on that depth. Si or B that nothing takes up stays adsorbed, so its dose limits itself by assumption. Bare foreign adatoms that are under 1e-20 a site name no solid, unless the face also holds islands of them, or bare carbon chains.", "crowding": "A fragment's binding weakens as in DFT's layers of it, or of one with the same two or more atoms other than H, and steeply beyond the densest, which a small cell can make too sharp for a large ligand. Any other, and NH3, is raised by the layer's spreading pressure times its van der Waals footprint, and if it's volatile by at most its binding. Any attraction in DFT's layers is left out, unless single atoms gather into islands. A gas with a calculated vapour pressure counts as volatile above 1e-4 Pa, a sharp switch that can itself start or stop the growth. Only this cycle's own layers lend their curves, so another cycle on this face may crowd the same fragment differently. A molecule that may lie on top of the layer takes almost no room, so one that evaporates slowly can pile up past a layer. A metal complex's saddle is raised as its reactants are, and any other by the mean of its two sides. There are no hydrogen bonds between unlike species, so NH3 and H2O are hindered too much. In 5678 of our rev-vdW-DF2 calculations of a fragment or a saddle in a layer of another, made after this rule was chosen, the mean rise was 0.52 eV, and 0.80 eV by this rule, whose mean error was 0.50 eV (77% of the rises' mean size). 40% of those layers were of O, CO, Cl or F, and 75% on pure metals. A full layer can jam, since a step's products need their whole size in it, which can give a false lack of growth. Growth can be very sensitive to those sizes: making one residue 7% smaller cut one cycle's a hundredfold, and giving fragments that differ only in H their own sizes, in place of one, moved some onsets by over 200 K, in several functionals alike. The model also assumes that H crowds only H, that bare metal atoms crowd only each other, that a co-reactant's own O, N, halogen, Si, B, Al or Zn species crowd only each other (but for O beside a halide or oxide precursor), and that all the rest crowd each other. In DFT's layers those groups do crowd each other. The assumption stands in for a real layer's defects and for reactions on top of it, so the groups' amounts can add up to more than a real face holds. One further run has a single group. Where a layer was calculated in two cells, and its lone fragment binds more strongly in the wider one than in the narrower, that gain is left out, as is any smaller repulsion."}, "checks_against_measurements": ["This model missed our pass mark against published processes (70% of each outcome right, and temperatures within 50 K, better than guessing their median and 75% in order). So did an earlier version, whose cases guided its changes. It ran at its own doses, on flat faces, and is fitted to no case, but wasn't built blind to any. Growth counted, self-limited or not, at any temperature that the paper tried, unless one foreign solid stayed favoured. The figures are rev-vdW-DF2's. Its new cases are too few for a pass. Of 6 processes that grew the metal, it grew it in 3, but all of those are just old cases with one more dose. In 6 that grew an oxide or a nitride, it grew no metal, but nothing else either. For 7 precursors, its temperatures of decomposition were a mean 219 K from the published ones (42% of the absolute temperature; +162 K with its sign), or 120 K (23%; +40 K) if their carbon can become graphite, against 85 K for guessing their median. Many of the published ones are only upper bounds, and one is disputed. On the old cases, which are no test of the changes, it grew the metal in 19 of the 24 that did (RPBE in 4, and rev-vdW-DF2 in 2 if every adsorbate crowds every other), and wrongly in 3 of the 11 that didn't. It was off by 78 K (16%; +58 K) in 18 lowest reported temperatures of growth, against 47 K for guessing, and by 267 K (50%; +255 K) in 8 of decomposition, or 126 K (24%; +37 K) with graphite, against 86 K. Temperatures outside 50 to 650 °C count as those ends, and without graphite 9 of the 15 precursors didn't decompose below 650 °C. Most of the processes that grew the metal burn the ligands of Ru, Rh or Ir, and none confirms the model's growth from a chloride, or of a silicide or an aluminide.", "Against the tabulated enthalpies of 26 whole reactions of 12 precursors (halides, carbonyls and RuO₄), for each molecule of precursor, the mean absolute error was 1.57 eV (47% of the mean size) in rev-vdW-DF2, 1.59 (47%) in r²SCAN+rVV10, 1.94 (57%) in optB88-vdW and 1.76 (52%) in RPBE. Every one was too far uphill in every method, so the methods' spread doesn't show this error. VASP repeated three of them in all but RPBE, and was a further 0.05 to 0.36 eV uphill (2% to 13% of the error). In rev-vdW-DF2, 93 differences between them of over 0.3 eV (5.1 on average) were 15% off, and 95% had the right sign. So rev-vdW-DF2 missed our pass mark (0.5 eV and 15%). For 3 that burn two precursors' ligands, the mean absolute error was 5.53 eV (8.9% of the mean size) in rev-vdW-DF2, 4.46 (7.1%) in r²SCAN+rVV10, 5.67 (9.1%) in optB88-vdW and 4.88 (7.8%) in RPBE. So rev-vdW-DF2 missed our pass mark (the same).", "Against 15 barriers of small molecules on Ru, Rh, Ir and NiAl, derived from measurements (three are those of functionals that match molecular beams, one of them RPBE), the mean absolute error was 0.41 eV (46% of the mean size) in rev-vdW-DF2, 0.50 (55%) in r²SCAN+rVV10, 0.35 (39%) in optB88-vdW and 0.16 (18%) in RPBE. On average rev-vdW-DF2 put the 7 from the gas 0.56 eV (77%) too low, the 5 splittings on the surface 0.29 eV (31%) too low and the 3 recombinations 0.28 eV (22%) too high. In rev-vdW-DF2, 29 differences between them of over 0.2 eV (0.87 on average) were 58% off, and 86% had the right sign. So rev-vdW-DF2 missed our pass mark (0.2 eV and 25%, with differences under 50% off and 85% right in sign). RPBE met it. Trends between faces are barely tested. No measured case had a halogen, a precursor or a large ligand, or was on Mo or a silicide.", "Against 9 binding energies of H, O and small molecules on Ru, Rh and Ir, derived from measurements, the mean absolute error was 0.33 eV (29% of the mean size) in rev-vdW-DF2, 0.49 (43%) in r²SCAN+rVV10, 0.33 (29%) in optB88-vdW and 0.29 (25%) in RPBE. In rev-vdW-DF2, all of them were too strong. RPBE's error is mostly that of NH₃ and two alkanes, which it binds too weakly or not at all. In rev-vdW-DF2, 7 differences between them of over 0.2 eV (0.61 on average) were 25% off, and 100% had the right sign. So rev-vdW-DF2 missed our pass mark (0.2 eV and 25%, with differences under 50% off and 85% right in sign). Trends between faces are barely tested. No measured case had a halogen, a precursor or a large ligand, or was on Mo or a compound."], "this_network": {"fragments": 80, "steps": {"with a saddle": 99, "with no saddle on their lowest proposed path": 3, "with an estimated top": 3, "dropped, since a fragment of theirs falls apart by itself": 1}, "layers": 13}, "how_steps_are_given": "Each functional's list is the reaction energy and the barrier (electronic, in eV), and log10 of the rate constant per second at 200, 300 and 400 °C. All are for the bare face, and count from reactants that lie apart, so crowding changes them. A rate is the constant times each reactant's coverage, and a landing's is for one site at its dose's pressure. The bonds and the prefactor are rev-vdW-DF2's, and the prefactor goes with the electronic barrier at 300 °C. The lists of fastest steps rank only scissions, chosen transfers and desorption, and not additions or most other reverse steps, which may be faster.", "cycle": {"simulation": "rev-vdW-DF2's at 150 °C", "outcome": "unlimited growth, off the film's composition", "its last cycle's balance for each Ni atom, to two figures, without traces but with side reactions, which an endless supply of gas can make huge": "0.066 Ni2Si(s) + Ni(EtCp)2(g) → 0.018 Ni3Si(s) + 0.95 Ni(s) + 2 cyclo[C(CHCH3)CHCHCHCH](g) + H2(g)", "route": "One closed route along that cycle's net flows, for one unit of Ni. Others run beside it, so its net reaction needn't be the balance. On balance this route takes up no SiHCl3 and H2.", "net": {"reaction": "Ni(EtCp)2(g) → Ni(s) + 2 cyclo[C(CHCH3)CHCHCHCH](g) + H2(g)", "electronic energy, and free energy at 200, 300 and 400 °C with each gas at 1 bar, in eV": {"rev-vdW-DF2": [1.43, -0.26, -0.55, -0.84], "r²SCAN+rVV10": [2.06, 0.37, 0.08, -0.21], "optB88-vdW": [1.38, -0.32, -0.61, -0.9], "RPBE": [1.06, -0.63, -0.93, -1.22]}, "agreement": "The functionals disagree on the sign at 300 °C, where they differ by up to 1.01 eV, or 186% of its mean size.", "by_other_methods": {"about": "Enthalpy at 298 K, partly from measurement. The gases and the solid's free atoms are in each method, in Gaussians, with rev-vdW-DF2's vibrations. The atoms condense by their elements' measured enthalpies of sublimation (CRC Handbook, 2000), and a compound forms from its elements in rev-vdW-DF2. It has no spin–orbit coupling, whose lowering of a heavy atom would put deposition further downhill. No rate or simulation uses it. Against the tabulated enthalpies of 12 reductions of gaseous halides and oxides by H₂, the mean absolute error was 0.46 eV (20% of the mean size) in ωB97M-V, 0.55 (23%) in ωB97M(2) and 0.35 (15%) in CCSD(T). So ωB97M-V missed our pass mark (0.5 eV and 15%). On the 26 reactions by which the slabs' methods were checked, the mean absolute error was 0.72 eV (21% of the mean size) in ωB97M-V, 0.85 (25%) in ωB97M(2) and 0.32 (9.4%) in CCSD(T). On the 3 that burn ligands, the mean absolute error was 1.68 eV (2.7% of the mean size) in ωB97M-V, 1.68 (2.7%) in ωB97M(2) and 0.32 (2.1%) in CCSD(T) (on the 1 that gave a value). No scored case had Rh or Ir. The double hybrid ωB97M(2) can break down on Ni and Co complexes: it gives 4.0 eV for Ni(CO)4 → Ni + 4 CO, over twice CCSD(T)'s 1.9. No scored case had Co.", "enthalpy_at_25_°C_eV": {"ωB97M-V": 1.56, "ωB97M(2)": 2.49}}}, "doses": [{"dose": "Ni(EtCp)2", "sum": "Ni(EtCp)2(g) → Ni(s) + 2 cyclo[C(CHCH3)CHCHCHCH](g) + H2(g)", "steps": [{"step": "Ni(EtCp)2(g) → Ni(EtCp)2*", "rev-vdW-DF2": [-1.56, 0.0, 3.7, 3.7, 3.6], "r²SCAN+rVV10": [-1.45, 0.0, 3.7, 3.7, 3.6], "optB88-vdW": [-1.65, 0.0, 3.7, 3.7, 3.6], "RPBE": [-0.11, 0.0, -3.0, -3.0, -2.9]}, {"step": "Ni(EtCp)2* → Ni(cyclo[C(CHCH3)CHCHCHCH])(EtCp)* + H*", "rev-vdW-DF2": [-1.51, 0.62, 8.2, 9.0, 9.7], "r²SCAN+rVV10": [-1.64, 0.68, 7.5, 8.5, 9.2], "optB88-vdW": [-1.59, 0.62, 8.1, 9.0, 9.7], "RPBE": [-0.67, 0.62, 8.2, 9.1, 9.7], "bonds_at_the_saddle": "C–H 1.62 Å", "log10_prefactor": 14.5}, {"step": "Ni(cyclo[C(CHCH3)CHCHCHCH])(EtCp)* → Ni(EtCp)* + cyclo[C(CHCH3)CHCHCHCH]*", "rev-vdW-DF2": [-0.72, 0.05, 12.0, 12.1, 12.2], "r²SCAN+rVV10": [-0.71, 0.05, 12.0, 12.1, 12.2], "optB88-vdW": [-0.6, 0.04, 12.1, 12.2, 12.3], "RPBE": [-0.84, 0.02, 12.4, 12.4, 12.4], "bonds_at_the_saddle": "Ni–C 2.87 Å", "log10_prefactor": 12.5}, {"step": "Ni(EtCp)* → Ni(cyclo[C(CHCH3)CHCHCHCH])* + H*", "rev-vdW-DF2": [-0.09, 0.93, 5.0, 6.5, 7.6], "r²SCAN+rVV10": [-0.2, 0.99, 4.4, 6.0, 7.2], "optB88-vdW": [-0.13, 0.92, 5.1, 6.6, 7.7], "RPBE": [0.06, 0.94, 4.9, 6.4, 7.5], "bonds_at_the_saddle": "C–H 1.63 Å", "log10_prefactor": 14.7}, {"step": "Ni(cyclo[C(CHCH3)CHCHCHCH])* → Ni* + cyclo[C(CHCH3)CHCHCHCH]*", "rev-vdW-DF2": [0.05, 0.06, 11.7, 11.8, 11.9], "r²SCAN+rVV10": [0.06, 0.09, 11.4, 11.6, 11.7], "optB88-vdW": [0.06, 0.07, 11.7, 11.8, 11.9], "RPBE": [0.02, 0.07, 11.6, 11.7, 11.8], "bonds_at_the_saddle": "Ni–C 2.65 Å", "log10_prefactor": 12.4}, {"step": "cyclo[C(CHCH3)CHCHCHCH]* → cyclo[C(CHCH3)CHCHCHCH](g)", "times": "2", "rev-vdW-DF2": [2.21, 2.21, -4.0, 0.0, 2.8], "r²SCAN+rVV10": [2.45, 2.45, -6.5, -2.1, 1.0], "optB88-vdW": [2.22, 2.22, -4.1, -0.1, 2.7], "RPBE": [0.88, 0.88, 10.2, 11.7, 12.7], "log10_prefactor": 19.4}, {"step": "2 H* → H2*", "rev-vdW-DF2": [0.52, 1.32, 0.0, 2.3, 3.9], "r²SCAN+rVV10": [0.79, 1.58, -2.8, 0.0, 1.9], "optB88-vdW": [0.54, 1.36, -0.5, 1.9, 3.5], "RPBE": [0.45, 1.36, -0.5, 1.9, 3.5], "bonds_at_the_saddle": "H–H 1.08 Å", "log10_prefactor": 13.9}, {"step": "H2* → H2(g)", "rev-vdW-DF2": [0.05, 0.05, 11.3, 11.2, 11.1], "r²SCAN+rVV10": [0.04, 0.04, 11.4, 11.3, 11.2], "optB88-vdW": [0.06, 0.06, 11.1, 11.1, 11.0], "RPBE": [-0.02, 0.0, 12.0, 11.8, 11.6], "log10_prefactor": 11.6}, {"step": "Ni* → Ni(s)", "reaction_energy_eV": {"rev-vdW-DF2": 0.28, "r²SCAN+rVV10": 0.28, "optB88-vdW": 0.23, "RPBE": 0.4}}]}]}, "competing_reactions": {"fastest_steps_of_each_reactant_and_ligand": {"Ni(EtCp)2*": [{"step": "Ni(EtCp)2* → Ni(cyclo[C(CHCH3)CHCHCHCH])(EtCp)* + H*", "values": "as above"}, {"step": "Ni(EtCp)2* → Ni(EtCp)2(g)", "rev-vdW-DF2": [1.56, 1.56, 4.3, 7.1, 8.9], "r²SCAN+rVV10": [1.45, 1.45, 5.4, 8.0, 9.7], "optB88-vdW": [1.65, 1.65, 3.4, 6.2, 8.2], "RPBE": [0.11, 0.11, 13.0, 13.1, 13.1], "log10_prefactor": 20.7}, {"step": "Ni(EtCp)2* → Ni(EtCp)* + (EtCp)*", "note": "Its top isn't a converged saddle, but is held where a learned potential's was.", "rev-vdW-DF2": [-1.87, 0.8, 5.4, 6.8, 7.8], "r²SCAN+rVV10": [-1.85, 0.81, 5.2, 6.7, 7.7], "optB88-vdW": [-1.85, 0.73, 6.1, 7.3, 8.3], "RPBE": [-1.41, 0.77, 5.6, 7.0, 7.9], "log10_prefactor": 13.8}], "SiHCl3*": [{"step": "SiHCl3* → SiHCl3(g)", "rev-vdW-DF2": [0.39, 0.39, 12.4, 12.9, 13.1], "r²SCAN+rVV10": [0.41, 0.41, 12.2, 12.7, 13.1], "optB88-vdW": [0.5, 0.5, 11.2, 11.9, 12.4], "RPBE": [-0.23, 0.0, 13.0, 13.1, 13.1], "log10_prefactor": 16.3}, {"step": "SiHCl3* → SiCl3* + H*", "rev-vdW-DF2": [-0.8, 0.51, 7.4, 8.2, 8.8], "r²SCAN+rVV10": [-0.97, 0.61, 6.4, 7.4, 8.1], "optB88-vdW": [-0.78, 0.55, 7.0, 7.9, 8.5], "RPBE": [-0.62, 0.66, 5.8, 6.9, 7.7], "bonds_at_the_saddle": "Si–H 1.61 Å", "log10_prefactor": 12.7}, {"step": "SiHCl3* → SiHCl2* + Cl*", "rev-vdW-DF2": [-0.91, 0.49, 7.2, 8.1, 8.7], "r²SCAN+rVV10": [-1.03, 0.64, 5.6, 6.8, 7.6], "optB88-vdW": [-0.9, 0.49, 7.2, 8.1, 8.7], "RPBE": [-0.74, 0.87, 3.2, 4.7, 5.9], "bonds_at_the_saddle": "Si–Cl 2.23 Å", "log10_prefactor": 12.4}], "H2*": [{"step": "H2* → H2(g)", "values": "as above"}, {"step": "H2* → 2 H*", "rev-vdW-DF2": [-0.52, 0.8, 1.8, 3.0, 3.9], "r²SCAN+rVV10": [-0.79, 0.79, 1.9, 3.2, 4.0], "optB88-vdW": [-0.54, 0.83, 1.5, 2.8, 3.7], "RPBE": [-0.45, 0.91, 0.6, 2.1, 3.1], "bonds_at_the_saddle": "H–H 1.08 Å", "log10_prefactor": 10.1}], "(EtCp)*": [{"step": "(EtCp)* → cyclo[C(CHCH3)CHCHCHCH]* + H*", "rev-vdW-DF2": [-0.36, 0.75, 5.7, 6.8, 7.6], "r²SCAN+rVV10": [-0.5, 0.72, 5.9, 7.0, 7.8], "optB88-vdW": [-0.33, 0.8, 5.1, 6.3, 7.2], "RPBE": [-0.09, 0.98, 3.2, 4.7, 5.9], "bonds_at_the_saddle": "C–H 1.56 Å", "log10_prefactor": 13.3}]}, "the_precursor_alone": {"about": "One dose and purge of the precursor on the clean face at 400 °C, in rev-vdW-DF2's simulation.", "gases_given_off_less_taken_up_per_nm2": {"cyclo[C(CHCH3)CHCHCHCH](g)": 1600, "Ni(EtCp)2(g)": -820, "H2(g)": 770, "EtCpH(g)": 52, "cyclo[C(CH2CH3)CH2CH2CH2CH](g)": 0.013}, "left_on_each_nm2": {"Ni*": 16, "cyclo[C(CHCH)CCCHCH]*": 0.065}, "one_of_its_routes": "Ni(EtCp)2(g) → Ni(s) + 2 cyclo[C(CHCH3)CHCHCHCH](g) + H2(g)", "steps": [{"step": "Ni(EtCp)2(g) → Ni(EtCp)2*", "values": "as above"}, {"step": "Ni(EtCp)2* → Ni(cyclo[C(CHCH3)CHCHCHCH])(EtCp)* + H*", "values": "as above"}, {"step": "Ni(cyclo[C(CHCH3)CHCHCHCH])(EtCp)* → Ni(EtCp)* + cyclo[C(CHCH3)CHCHCHCH]*", "values": "as above"}, {"step": "Ni(EtCp)* → Ni(cyclo[C(CHCH3)CHCHCHCH])* + H*", "values": "as above"}, {"step": "Ni(cyclo[C(CHCH3)CHCHCHCH])* → Ni* + cyclo[C(CHCH3)CHCHCHCH]*", "values": "as above"}, {"step": "cyclo[C(CHCH3)CHCHCHCH]* → cyclo[C(CHCH3)CHCHCHCH](g)", "times": "2", "values": "as above"}, {"step": "2 H* → H2*", "values": "as above"}, {"step": "H2* → H2(g)", "values": "as above"}, {"step": "Ni* → Ni(s)", "values": "as above"}]}, "by_thermodynamics": {"about": "Each reactant's most favourable overall reaction by itself or with the film, whatever its rate, among the calculated solids and this network's gases, by rev-vdW-DF2's free energy at 300 °C.", "Ni(EtCp)2": {"reaction": "15 NiSi2(s) + Ni(EtCp)2(g) → 16 NiSi(s) + 14 SiC(s) + 9 H2(g)", "electronic energy, and free energy at 200, 300 and 400 °C with each gas at 1 bar, in eV": {"rev-vdW-DF2": [-9.61, -14.82, -15.48, -16.17], "r²SCAN+rVV10": [-8.69, -13.9, -14.57, -15.25], "optB88-vdW": [-11.06, -16.27, -16.93, -17.62], "RPBE": [-4.65, -9.86, -10.52, -11.21]}, "agreement": "The functionals agree on the sign at 300 °C, where they differ by up to 6.41 eV, or 45% of its mean size."}, "SiHCl3": {"reaction": "SiHCl3(g) → 1/4 Si(s) + 3/4 SiCl4(g) + 1/2 H2(g)", "electronic energy, and free energy at 200, 300 and 400 °C with each gas at 1 bar, in eV": {"rev-vdW-DF2": [-0.01, -0.08, -0.09, -0.1], "r²SCAN+rVV10": [0.0, -0.07, -0.08, -0.09], "optB88-vdW": [0.0, -0.06, -0.07, -0.09], "RPBE": [0.08, 0.01, 0.0, -0.01]}, "agreement": "The functionals disagree on the sign at 300 °C, where they differ by up to 0.09 eV."}, "H2": "none"}, "decomposition_in_the_gas": {"method": "Single points in Gaussian bases in our DFT code, on PBE0-D3(BJ) structures, for the single steps that a search with the learned potential OrbMol-v2 found likeliest. Saddles have transition-state theory's rates, and bonds that break without one a ceiling, from rejoining at every collision. The rates are for 10 Pa of the vapour in 100 Pa of N2, and are forward ones alone, so less is lost where the products rejoin. Surfaces, chains and routes of several steps aren't counted, and can be far faster. Against 5 measured rates of silanes' and aluminium alkyls' eliminations at high pressure, the rates were off by a mean factor of 18.1 in ωB97M-V, 19.8 in PBE0-D3(BJ) and 86.0 in r²SCAN-D4. As free-energy barriers, in ωB97M-V, 8 differences between them of over 0.2 eV (0.68 on average) were 29% off, and 100% had the right sign. So ωB97M-V missed our pass mark (tenfold, with differences under 50% off and 85% right in sign). No transition metal's rate was checked, nor the slowing at low pressure. These rates aren't in the simulation.", "Ni(EtCp)2": {"fastest_at_400_°C": "Ni(EtCp)2 → NiH(EtCp) + cyclo[C(CHCH3)CHCHCHCH]", "log10 of a ceiling on the calculated channels' forward rate per second at 200, 300 and 400 °C": {"ωB97M-V": [-12.8, -8.1, -4.6], "PBE0-D3(BJ)": [-11.4, -7.0, -3.7], "r²SCAN-D4": [-8.5, -4.0, -0.8], "ωB97M(2)": [-11.2, -6.0, -2.4]}}, "SiHCl3": {"fastest_at_400_°C": "SiHCl3 → SiCl2 + HCl", "log10 of the calculated channels' forward rate per second at 200, 300 and 400 °C": {"ωB97M-V": [-18.0, -12.5, -8.6], "PBE0-D3(BJ)": [-16.2, -11.0, -7.4], "r²SCAN-D4": [-15.6, -10.5, -7.0], "ωB97M(2)": [-18.8, -13.1, -9.2], "CCSD(T)": [-18.4, -12.8, -8.9]}}, "H2": {"fastest_at_400_°C": "H2 → 2 H", "log10 of a ceiling on the calculated channels' forward rate per second at 200, 300 and 400 °C": {"ωB97M-V": [-39.8, -31.6, -25.8], "PBE0-D3(BJ)": [-38.0, -30.1, -24.5], "r²SCAN-D4": [-39.4, -31.3, -25.6], "ωB97M(2)": [-39.8, -31.6, -25.8], "CCSD(T)": [-40.2, -31.9, -26.1]}}}}, "simulated_growth": {"about": "Simulated every 25 °C. Growth is the metal's atoms a nm² in the last cycle, and counts from 0.15. It's unlimited, as in chemical vapour deposition, if it's over 30 or if a dose of the precursor by itself still deposits over a quarter as much after 200 to 1,900 s of it, on the shared steps, which lack any traps or routes that this cycle's add. That deposit may then still be changing, by tenfold or more. What one reactant deposits otherwise is named at about that share, and etching is a net loss of the metal. Such rates assume an endless supply of gas. Self-limited growth needn't be saturated, since the cycle may clear the residues that stop a reactant by itself. A window is where growth is self-limited, the metal's share of the deposit is within 9 at.% of the film's, the precursor doesn't go on depositing with its residues, and no foreign solid is named. One is named only if it's favoured at the end of every dose (in unlimited growth, of the precursor's), among the elements and the incomplete set of compounds, nearly all binary, that were calculated. The face also has to hold over one atom a nm² of each of its foreign elements, even if only in whole ligands, so a solid may be favoured within a window too. Of several, the one that gains most for each of its atoms is named, though another may be more stable. Wherever growth passed those tests as self-limited, up to five cycles were also run with the precursor's dose 100 times as long, and likewise with that of any co-reactant with Al or Zn. The precursor's part of a deposit is its metal, and that co-reactant's is all the rest. Unless that part was then under 4.5 atoms a nm², or under 7.5 times the usual growth, whole runs followed with the dose 10 and 100 times as long, and one that swings gives its mean. A rise from one length to the next is steep if each usual dose's length adds over 0.15 atoms a nm², and over a quarter of the usual growth. Growth doesn't count as self-limited where that part passes 45 atoms a nm² (80 for the precursor on a metal, with a co-reactant of Si or B, or with one of Al or Zn where the precursor alone deposits under 0.15) with or after a steep rise, even if it then levels off. Where the hundredfold dose gave under 45, but over 13.5 and over 22.5 times the usual growth, a dose 1,000 times as long was run too, which counts only if its own rise is steep. All those runs start from the clean face, which a longer dose can poison sooner, so a rise can be missed. The amounts are given up to 400 °C, and not for the further runs. All four functionals put every checked deposition from a halide, a carbonyl or RuO4 too far uphill, by about half of its enthalpy's mean size, so a lack of growth, or etching, may be false even where they agree.", "doubt": "Any metal from the precursor by itself grows at this compound face's rates, though it would soon cover the face, so such growth may be false. The precursor's carbon has no sink in the model's main runs, so any that stays shuts the face, and limits the growth by assumption. A lack of deposition by the precursor alone, or a window's upper end, is therefore no sign that it's stable. In the other limit, if its carbon can also become graphite with no barrier, which may be too easy, the precursor alone first goes on depositing at 150 °C in rev-vdW-DF2. Only bare C atoms and chains become graphite, so any other fragments can jam the face, and delay that by over 100 K. Growth counts as self-limited at 475 to 625 °C in r²SCAN+rVV10, though it's unlimited at a lower temperature. Only thresholds tell the two apart, so it may still rise in step with the dose. At 100 °C in optB88-vdW, where no growth is given, Ni starts to deposit within 200 more cycles, though perhaps not as the pure film. A functional was run so long at one temperature at most, so growth may start late at others too. Near or below the simulated amounts of Ni* and Cl*, DFT's layers rebuild the face or react, so their saturation is unsure, and a real face may go on reacting.", "rev-vdW-DF2": {"outcomes": {"50 to 125 °C": "no growth of NiSi2", "150 to 225 °C": "unlimited growth, off the film's composition", "250 to 350 °C": "unlimited growth, off the film's composition, with solid C favoured", "375 to 425 °C": "unlimited growth, off the film's composition", "450 to 650 °C": "unlimited growth, off the film's composition, with solid C favoured"}, "°C": [100, 150, 200, 250, 300, 350, 400], "Ni in a cycle": [0.066, 0.21, 2.0, 13, 68, 260, 740], "Si in a cycle": [0.0061, 0, 0, 0.027, 0.18, 0.83, 1.8], "Ni from the precursor alone, with no sink for its carbon": [0.02, 0.21, 2.0, 13, 68, 270, 760], "Ni from the precursor alone, if its residues can form solids, and its carbon graphite, with no barrier": [0.02, 0.21, 2.0, 13, 68, 270, 750], "still_changing_in_the_last_cycle": "125 °C", "earlier_cycles_that_did_grow_where_the_last_doesn't,_if_ten_or_more": {"125 °C": 45}, "C left in broken ligands by its first dose": [18, 17, 15, 14, 7.8, 2.4, 0.48], "at_125_°C_where_the_cycles_give_no_growth": {"left_on_each_nm2": {"Ni*": 12, "Cl*": 7.4, "H*": 2.5, "cyclo[C(CHCH3)CHCHCHCH]*": 2.2}, "most_limiting_step": "None was found within a few cycles, but making Ni(EtCp)2* → Ni(cyclo[C(CHCH3)CHCHCHCH])(EtCp)* + H* ten times faster both ways helps later. Over the last 20 of 200 more cycles the mean growth is 0.19 with that haste, and 0.066 without. No other step was followed so long."}}, "r²SCAN+rVV10": {"outcomes": {"50 to 250 °C": "no growth of NiSi2", "275 °C": "unlimited growth, off the film's composition", "300 to 450 °C": "unlimited growth, off the film's composition, with solid C favoured", "475 °C": "self-limited growth, off the film's composition, with solid C favoured", "500 to 575 °C": "self-limited growth, off the film's composition, with solid SiC favoured", "600 to 625 °C": "self-limited growth, off the film's composition, with solid C favoured"}, "°C": [100, 150, 200, 250, 300, 350, 400], "Ni in a cycle": [0, 0.018, 0.03, 0.14, 1.2, 6.2, 21], "Si in a cycle": [0, 0, 0.0091, 0, 0.017, 0.1, 0.43], "Ni from the precursor alone, with no sink for its carbon": [0, 0.0096, 0.02, 0.14, 1.1, 6.1, 22], "Ni from the precursor alone, if its residues can form solids, and its carbon graphite, with no barrier": [0, 0.0096, 0.02, 0.14, 1.1, 6.1, 22], "still_changing_in_the_last_cycle": "200 to 225 and 450 to 550 °C", "earlier_cycles_that_did_grow_where_the_last_doesn't,_if_ten_or_more": {"200 °C": 63, "225 °C": 21, "250 °C": 36}, "C left in broken ligands by its first dose": [18, 18, 18, 15, 11, 5.6, 5.2], "at_250_°C_where_the_cycles_give_no_growth": {"left_on_each_nm2": {"Ni*": 16, "Cl*": 3.3, "NiCl*": 2.6, "Ni(cyclo[C(CHCH3)CHCHCHCH])*": 2.0}, "most_limiting_step": "cyclo[C(CHCH3)CHCHCHCH]* → cyclo[C(CHCH3)CHCHCHCH](g), in the dose and purge of Ni(EtCp)2. Its barrier on the bare face is 2.45 eV. Made ten times faster both ways, it raises the growth a few cycles later from 0.14 to 0.47, the most of 4 tried that pile up no residue. Over the last 20 of 200 more cycles the mean growth is 0.47 with that haste, and 0.15 without."}}, "optB88-vdW": {"outcomes": {"50 to 100 °C": "no growth of NiSi2", "125 to 200 °C": "unlimited growth, off the film's composition", "225 to 350 °C": "unlimited growth, off the film's composition, with solid C favoured", "375 to 500 °C": "unlimited growth, off the film's composition", "525 to 650 °C": "unlimited growth, off the film's composition, with solid C favoured"}, "°C": [100, 150, 200, 250, 300, 350, 400], "Ni in a cycle": [0, 0.92, 7.1, 44, 200, 720, 2000], "Si in a cycle": [0, 0, 0.0062, 0.053, 0.36, 1.4, 2.3], "Ni from the precursor alone, with no sink for its carbon": [0.098, 0.92, 7.1, 44, 200, 740, 2000], "Ni from the precursor alone, if its residues can form solids, and its carbon graphite, with no barrier": [0.098, 0.92, 7.1, 44, 200, 740, 2000], "earlier_cycles_that_did_grow_where_the_last_doesn't,_if_ten_or_more": {"100 °C": 45}, "C left in broken ligands by its first dose": [24, 17, 13, 13, 7.0, 1.6, 0.19], "at_100_°C_where_the_cycles_give_no_growth": {"left_on_each_nm2": {"Ni*": 13, "Cl*": 7.8, "H*": 7.4, "cyclo[C(CHCH3)CHCHCHCH]*": 3.1}, "Ni in a cycle, as the mean of the last 20 of 200 more": 0.18, "most_limiting_step": "cyclo[C(CHCH3)CHCHCHCH]* → cyclo[C(CHCH3)CHCHCHCH](g), in the dose and purge of Ni(EtCp)2. Its barrier on the bare face is 2.22 eV. Made ten times faster both ways, it raises the growth a few cycles later from 0.0032 to 0.28, the most of 7 tried that pile up no residue. Over the last 20 of 200 more cycles the mean growth is 0.33 with that haste, and 0.18 without."}}, "RPBE": {"outcomes": {"50 to 650 °C": "no growth of NiSi2"}, "°C": [100, 150, 200, 250, 300, 350, 400], "Ni in a cycle": [0, 0, 0, 0, 0, 0, 0], "Si in a cycle": [0, 0, 0, 0, 0, 0, 0], "Ni from the precursor alone, with no sink for its carbon": [0, 0, 0, 0, 0, 0, 0], "Ni from the precursor alone, if its residues can form solids, and its carbon graphite, with no barrier": [0, 0, 0, 0, 0, 0, 0], "where_the_film_loses_almost_only_Si,_which_can't_last": "650 °C", "C left in broken ligands by its first dose": [0, 0, 0, 0, 0, 0, 0], "at_400_°C_where_the_cycles_give_no_growth": {"left_on_each_nm2": {"Si*": 1.5}, "most_limiting_step": "Ni(EtCp)2* → Ni(cyclo[C(CHCH3)CHCHCHCH])(EtCp)* + H*, in the dose and purge of Ni(EtCp)2. Its barrier on the bare face is 0.62 eV. Made ten times faster both ways, it raises the growth a few cycles later from 1.2e-05 to 0.00012, the most of 15 tried that pile up no residue. Over the last 20 of 200 more cycles the mean growth is 0.00012 with that haste, and 1.2e-05 without."}}, "rev-vdW-DF2, if every adsorbate crowds every other": {"50 to 475 °C": "no growth of NiSi2", "500 to 650 °C": "self-limited growth, off the film's composition"}, "rev-vdW-DF2, if a metal atom can join or leave the film with one halogen, as at a kink": {"50 to 125 °C": "no growth of NiSi2", "150 to 225 °C": "unlimited growth, off the film's composition", "250 to 350 °C": "unlimited growth, off the film's composition, with solid C favoured", "375 to 425 °C": "unlimited growth, off the film's composition", "450 to 650 °C": "unlimited growth, off the film's composition, with solid C favoured"}}, "one_simulated_cycle": {"about": "Cycle 100 of rev-vdW-DF2's simulation at 150 °C, on each nm². Only the largest amounts are given.", "doses": [{"dose": "Ni(EtCp)2", "gases_given_off_less_taken_up": {"cyclo[C(CHCH3)CHCHCHCH](g)": 0.42, "Ni(EtCp)2(g)": -0.21, "H2(g)": 0.049}, "left_after_its_purge": {"Ni*": 16, "Cl*": 4.7, "Ni(cyclo[C(CHCH3)CHCHCHCH])*": 2.0, "NiCl*": 1.8, "H*": 1.6, "cyclo[C(CHCH3)CHCHCHCH]*": 0.071}, "change_in_solids": {"Ni(s)": 0.23}}, {"dose": "SiHCl3", "gases_given_off_less_taken_up": {"H2(g)": 0.092}, "left_after_its_purge": {"Ni*": 16, "Cl*": 4.7, "Ni(cyclo[C(CHCH3)CHCHCHCH])*": 2.0, "NiCl*": 1.8, "H*": 1.5}, "change_in_solids": {"Ni(s)": -0.024}}, {"dose": "H2", "gases_given_off_less_taken_up": {"H2(g)": 0.068}, "left_after_its_purge": {"Ni*": 16, "Cl*": 4.7, "Ni(cyclo[C(CHCH3)CHCHCHCH])*": 2.0, "NiCl*": 1.8, "H*": 1.3}, "change_in_solids": {}}], "atoms_still_piling_up_in_each_cycle": {"Ni": 0.0064}}, "simulated_window_up_to_400_°C": {"rev-vdW-DF2": "none", "r²SCAN+rVV10": "none", "optB88-vdW": "none", "RPBE": "none", "agreement": "No functional has one.", "rev-vdW-DF2, if every adsorbate crowds every other": "none", "rev-vdW-DF2, if a metal atom can join or leave the film with one halogen, as at a kink": "none"}}